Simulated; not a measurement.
{"formula": "Sr3Ti2O5F4", "space_group": "I4/mmm", "property": "surface energy and band edges", "of": {"face": "(0 0 1)", "termination": "half a plane of F, with Sr at 1.48 Å beneath it as cut"}, "method": {"name": "r²SCAN on a slab, with HSE06 for the band edges that are marked so", "program": "dft", "known_error": "In our tests on ten faces, ionisation energies were on average 0.4 eV off in HSE06 and 0.8 in r²SCAN, and up to 1.1 and 1.7 too low (MgO), and seven faces' affinities 0.3 and 0.4 eV off on average, and up to 0.9 and 1.2; the surface energy is untested."}, "notes": ["The cut leaves half of one plane on each side, and a face that ends in a whole plane can have very different values.", "The cut breaks 26.4 Sr–F (2.45 Å) bonds per nm², for the two new faces together.", "The slab is bare and stoichiometric. A learned potential (PET-OMat) chose its cut and starting positions, from which r²SCAN relaxed it, with its middle held. A reconstruction may have been missed.", "The remaining notes are on the crystal's structure and ground state.", "The gap in r²SCAN is typically 20 to 30% too narrow, by our tests."], "caution": "Some of these results are doubtful; see the notes after them.", "structure": {"cell": {"a": 3.889, "c": 23.202}, "sites": [["Sr", "2a", 0, 0, 0], ["Sr", "4e", 0, 0, 0.186], ["Ti", "4e", 0, 0, 0.4174], ["O", "2b", 0, 0, 0.5], ["O", "8g", 0, 0.5, 0.0845], ["F", "4d", 0, 0.5, 0.25], ["F", "4e", 0, 0, 0.3329]], "relaxed_in": "r²SCAN", "starting_structure": "a calculated one from the Open Quantum Materials Database", "slab": {"atoms": 56, "thickness_A": 23.2, "surface_cell": {"a": 3.89, "b": 7.78, "gamma": 90.0}}}, "values": {"surface_energy_J_per_m2": 1.0, "ionisation_energy_eV": 7.18, "electron_affinity_eV": 5.16, "ionisation_energy_hse06_eV": 7.95, "electron_affinity_hse06_eV": 4.86, "gap_at_face_eV": 2.02, "tensile_surface_stress_averaged_over_directions_N_per_m": -0.3, "outer_atoms_move_out_from_slab_middle_A": {"F": {"least": 0.02, "greatest": 0.3}}}, "ground_state": {"method": "r²SCAN", "program": "dft", "energy_above_hull_meV_per_atom": 53, "magnetic_order": "none"}, "notes_on_the_results": {"notes": ["Relaxing moves Sr atoms by up to 1.2 Å, so the values are of a face that has rearranged, and may no longer end as it was cut.", "The surface stress isn't converged with thickness: a thinner slab gives 0.3 N/m.", "Another cut of this face gives 0.91 J/m², as the mean of its two sides."]}, "run_times": {"this_property": ["The learned potential PET-OMat, first guess at the structure, which DFT may not use (14 atoms): 10 s on 4 vCPUs (AMD EPYC).", "The learned potential PET-OMat, screening and relaxations of candidate slabs, 4 runs (at most 128 atoms): from 49 s (1 face) to 9.5 min (13 faces) on 16 vCPUs (AMD EPYC), summing to 14 min.", "r²SCAN relaxation in a fixed cell, 9 runs (cell with vacuum): from 10 s (28 atoms, 25 k-points, 2 steps) to 2.2 min (140 atoms, 6 k-points, 8 steps) on 16 vCPUs (AMD EPYC), summing to 7.8 min.", "r²SCAN relaxation in a fixed cell (14 atoms, 25 k-points, cell with vacuum, 4 steps): 17 s on 4 vCPUs (AMD EPYC).", "r²SCAN single point, 10 runs (cell with vacuum): from 20 s (84 atoms, 4 k-points) to 92 s (140 atoms, 6 k-points) on 16 vCPUs (AMD EPYC), summing to 6.5 min.", "r²SCAN single point, 12 runs: from 10 s (14 atoms, 16 k-points, cell with vacuum) to 59 s (42 atoms, 8 k-points, cell with vacuum) on 4 vCPUs (AMD EPYC), summing to 4.9 min.", "r²SCAN single point with band energies, 5 runs (cell with vacuum): from 17 s (28 atoms, 36 k-points, bands at 23 k-points) to 1.8 min (140 atoms, 6 k-points, bands at 17 k-points) on 16 vCPUs (AMD EPYC), summing to 5.9 min.", "r²SCAN single point with band energies (14 atoms, 49 k-points, bands at 1 k-point): 8 s on 4 vCPUs (AMD EPYC).", "HSE06 single point with band energies (14 atoms, 49 k-points, bands at 2 k-points): 9 s on 16 vCPUs (AMD EPYC).", "HSE06 single point, 5 runs (cell with vacuum): from 15 s (14 atoms, 16 k-points) to 2.6 min (84 atoms, 4 k-points) on 16 vCPUs (AMD EPYC), summing to 6.8 min.", "Together these used 11 vCPU-hours.", "These runs were for 5 cuts of its faces together."]}}